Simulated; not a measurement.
{"formula": "Ba2Cu4InGe3", "space_group": "P-4m2", "property": "plasma frequency and Fermi velocity", "method": {"name": "r²SCAN", "program": "The DFT code and BoltzTraP2 26.3.1", "known_error": "In our tests on 28 metals, its plasma frequencies missed the measured ones by 13% in the median and were mostly too high, most of all in the magnets Fe and FeSn, at 1.7 and 2.6 times the measured."}, "notes": ["BoltzTraP2 interpolated the bands from 252 irreducible k-points. The sums over the Fermi surface are at 300 K, without spin–orbit coupling. The plasma frequency is Drude's, unscreened. All electrons are taken to have one mean free path λ, which isn't calculated. Correlations that make electrons heavier are left out."], "values": {"plasma_frequency_eV": 4.55, "rms_fermi_velocity_1e5_m_per_s": 5.92, "resistivity_times_mean_free_path_1e-16_ohm_m2": 14.6, "lowest_plasma_frequency_eV": 3.58, "highest_plasma_frequency_eV": 4.97, "resistivity_times_mean_free_path_along_best_axis_1e-16_ohm_m2": 12.2, "resistivity_times_mean_free_path_along_worst_axis_1e-16_ohm_m2": 23.8}, "structure": {"cell": {"a": 4.421, "c": 10.613}, "sites": [["Ba", "2g", 0, 0.5, 0.2382], ["Cu", "1a", 0, 0, 0], ["Cu", "1b", 0.5, 0.5, 0], ["Cu", "2g", 0, 0.5, 0.6385], ["In", "1c", 0.5, 0.5, 0.5], ["Ge", "1d", 0, 0, 0.5], ["Ge", "2g", 0, 0.5, 0.8843]], "relaxed_in": "r²SCAN", "starting_structure": "a calculated one from the Alexandria database"}, "ground_state": {"method": "r²SCAN", "program": "dft", "energy_above_hull_meV_per_atom": 96, "magnetic_order": "none"}, "notes_on_the_results": {"notes": ["The plasma frequency is 4.97 eV in the ab plane and 3.58 along c, with a root mean square of 4.55. On their own k-mesh, these sums have 0.47 states per eV and atom at the Fermi level.", "The resistivity times λ is 12.2 × 10⁻¹⁶ Ω m² in the ab plane and 23.8 along c, with a harmonic mean of 14.6."]}, "run_times": {"this_property": ["r²SCAN single point with band energies (10 atoms, 256 k-points, bands at 50 k-points): 37 s on 4 vCPUs (AMD EPYC).", "r²SCAN single point with band energies, 4 runs (10 atoms, 256 k-points): from 14 s (bands at 105 k-points) to 38 s (bands at 320 k-points) on 16 vCPUs (AMD EPYC), summing to 1.9 min.", "BoltzTraP2, band interpolation and Boltzmann transport, 3 runs (10 atoms, 6 bands): from 4 s (50 irreducible k-points) to 6 s (252 irreducible k-points) on 4 vCPUs (Intel Xeon), summing to 15 s.", "Together these used 34 vCPU-minutes."]}}